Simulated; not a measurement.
{"title": "Selective deposition: Ru(acac)₃ [tris(acetylacetonato)ruthenium] on a layer of the inhibitor aniline on bare Ru(0001)", "layer": {"each_molecule_binds_by": "aniline → C₆H₆N* + ½ H₂", "molecules_in_the_full_cell": 3, "molecules_per_nm2": 1.9, "note": "The layer is taken as given here, whether or not it would form and last at a process's temperature."}, "notation": "A star marks what is bound to the surface, and an inhibitor's group is written as its formula in square brackets.", "series": [{"series": "Selective deposition: Ru(acac)₃ [tris(acetylacetonato)ruthenium] on a layer of aniline on each surface", "what_changes": "the surface"}, {"series": "Selective deposition: each precursor on a layer of aniline on bare Ru(0001)", "what_changes": "the precursor"}, {"series": "Selective deposition: Ru(acac)₃ [tris(acetylacetonato)ruthenium] on a layer of each inhibitor on bare Ru(0001)", "what_changes": "the inhibitor"}], "method": {"slab": "The slab was cut from the bulk crystal, with 4 atomic layers. The lowest 2 are held at the bulk's places. Its pattern was then repeated in a wider cell. Learned potentials proposed the layer's packing. For this record DFT relaxed all but the 50 held atoms of the slab's 139 (Ru₁₀₀C₁₈H₁₈N₃), in a periodic cell of 13.49 by 13.49 Å at 120° (1.57 nm²) that is 30 Å high. Those atoms and that height are the full layer's.", "dft": "Plane-wave PAW DFT, with a cutoff of 540 eV (around which the plane waves fade out), a 2×2 mesh of k-points shifted from Γ by 0.5 and 0.5 of a step, Gaussian smearing of 0.2 eV and a dipole correction. Each gas is one molecule in a box, at the same cutoff. Structures were converged on r²SCAN+rVV10's own forces, to 0.05 eV/Å, or at worst 0.1, unless a doubt says otherwise, by our optimiser, in which a learned potential only chooses the next point. Each energy is then a single point with a search for lower electronic states, magnetic ones included. The values in optB88-vdW and rev-vdW-DF2 are such single points on r²SCAN+rVV10's structures, and not those methods' own minima or saddles.", "search": "The structures were proposed by the potential PET-MAD (PET-MAD-S 1.6, learned from r²SCAN without spin), with D3(BJ) added. For binding, the whole precursor was dropped on the layer from up to 32 starts, and the lowest were briefly annealed with the layer. A reaction's own start counts as bound too, unless the potential's way in to it has a hump that would hinder it. A lower start behind such a hump is noted, or listed as a reaction if it binds by over 1.8 eV. Each search's energies count from the lowest, in DFT, of a few forms of the layer alone, among them any lower one that it had itself made. These reactions were searched, unless a note says otherwise: the sort that is fastest on the clean face and up to two others, at the roomiest places that the layer leaves, and the likeliest of a few sorts of attack on the inhibitor. For each, the precursor was lowered into the layer from up to 32 starts, held with its bonds half made, and annealed. The lowest structures were climbed to saddles, or scanned along those bonds. Where the top was low, the precursor was also drawn back out by stages, to look for a higher point on its way in. DFT then converged the best path's top and its products, but didn't follow the path between them. A saddle has a negative curvature in DFT along the reacting bonds, and may have soft unstable motions besides. Where none was reached, the top is a structure that springs held, without the springs' energy, which can lie above or below the true saddle. Where the way in has a top too, the values are for the one whose free energy at 500 K is estimated to be higher, and each rate takes whichever is higher by its own method and temperature. A second learned potential also annealed some of the best structures, and its structure is used where DFT found that clearly lower. A lower pose or path, or another reaction altogether, may exist.", "warnings": "The optimiser's points go through the program's interface for dynamics, which can warn of a trajectory's energy whenever the search jumps to an unrelated structure. A real change of electronic state at a given structure shows against its single point, and is then listed as a doubt.", "states": "All of these are r²SCAN+rVV10's, unless a key names another method. An atom's number is its place in the cell, and a bonded neighbour is any atom within about 1.3 times the sum of the covalent radii, which at a saddle can be a mere contact. Energies count from the surface before the step, with any arriving gas far away. Atoms' moments are Hirshfeld's. The dipole is the whole cell's, and is positive where its positive end is on top. The room above a site is the mean distance to the inhibitors' nearest heavy atom from points 1.5, 3 and 4.5 Å above it, each counted up to 6 Å. Positions are those of the precursor and the atoms that hold it, with the vacuum along +z.", "rates": "Rates are by transition-state theory, from each named method's energies on r²SCAN+rVV10's structures, with a value for each temperature. The spread is the range of the methods' logarithms. rev-vdW-DF2 and optB88-vdW are close kin, so their agreement shows little. Gases are ideal, with their translation, rigid rotation, symmetry number and spin. Estimated vibrations come from a rule of ours, which turns a gas's rigid motions into soft vibrations and is fitted to calculated ones, so their prefactors are only typical ones. On 919 calculated states, most of them outside that fit, it misses the free energy's thermal part by 12% on average (about 13-fold in a rate at 280 °C), and by far more with bulky ligands, so it's shifted to match a like calculated state where there is one. For a bulky precursor that is bonded or reacting on an insulator's layer, that shift instead comes from fits of ours to how tightly its structure is held, made on about 4,000 calculated states. With each face left out in turn, they miss those states' thermal part by 5% on average (about threefold in a rate at 250 °C). They're less sure in the most crowded states, and at a top that is no saddle. On a conductor's layer the same fits are used, and are less sure, since they were made on insulators. They're corrected there by half of their mean miss on the clean face, for that precursor or else for others. Every site is taken to cover 0.2 nm², to match the calculated one, to ignore its neighbours and to trap each molecule that strikes it while it's empty. Desorption follows from that by detailed balance. “At once” marks a constant over kT/h, about 10¹³ s⁻¹, where this theory fails and no spread is given. A reaction's rate is how fast an unreacted site is converted for good, if that were its only reaction. A product can fall back until its by-product leaves, or until a further step uses it up, which is assumed to take a second. Only the time that a site spends unreacted is counted, so a rate can exceed that step's. An H atom that splits off an arriving molecule on a metal is assumed not to return. The rate includes the wait for a molecule, so it can't exceed the collisions, and methods that all reach that limit may still differ on the barrier. Tunnelling, other conformers and a weakly bound molecule's free gliding are left out, so the spread isn't the whole error. These are single steps on an ideal face, and not rates of growth. An unbonded top on the way in has a loose molecule's estimate, plus 0.14 eV at 500 K, which is the mean excess of six such tops' own vibrations on oxides."}, "known_errors": ["This method's transition states missed our check against measurements: r²SCAN+rVV10 put 18 of 19, mostly of small molecules on silicon and metals, lower against the gas than experiments do, and was off by 0.38 eV on average (76% of their mean size, or 3.7 decades in a rate at 250 °C), and rev-vdW-DF2 by 0.30 eV (59%). A second check judged r²SCAN+rVV10's mean errors by pass marks that we fixed beforehand. Its measurements are mostly of small molecules, and its desorptions mostly of weakly bound ones, near 200 K. The 55 free-energy barriers to desorption from metals were 22% off, mostly too high, which passes, but is no better than guessing one value for all (rev-vdW-DF2 was 30% off, mostly too low, and misses). Without Au and Ag r²SCAN+rVV10's error is 32%, which would miss. The 31 on bare oxides and graphite were 18% off, which passes (rev-vdW-DF2 was 29% off, and misses). The 20 prefactors of desorption were 1.5 decades off, mostly too high, which only just passes, but is no better than guessing one value for all. The 16 free-energy barriers to a first reaction on metals were 26% off, mostly too low, which misses (rev-vdW-DF2 was 26% off, mostly too low, and misses). The 14 free-energy barriers to a layer's decomposition on metals were 51% off, mostly too high, which misses, and is no better than guessing one value for all (rev-vdW-DF2 was 50% off, and misses). The worst was four times too high, in a perfect layer that left its fragments no free site, and 3 more layers gave no value. The 10 chances that a precursor reacts at a collision were 4.2 decades off, too high in 8, which misses, and is no better than guessing one value for all (rev-vdW-DF2 was 4.0 decades off, too high in 8, and misses). About half of those references are our estimates from the dose that saturates a face, whereas the calculation is for its best site. The 12 chances that H₂ or CH₄ reacts at a collision with a metal were 1.6 decades off, too high in 12, which passes (rev-vdW-DF2 was 1.0 decades off, too high in 10, and passes). The 43 full layers' densities were 27% off, which misses. On metals the outcome was right for 42 of 43 molecules that react on heating, and 18 of 27 that leave whole, which misses. Another 5 of its slowest cases hadn't ended. No rate was checked for a precursor of Mo, Ru or Hf, on a native oxide, or for any precursor on a layer.", "The layer is one packing in a small periodic cell, on an ideal slab, and a missing molecule repeats in every cell. A real layer has a range of gaps, and boundaries and dirt, and can spread aside to make room. A co-reactant can also change it, as by hydrolysing a silane's remaining ligands. So these numbers don't say whether a real film grows. No barrier in a layer has been checked against a measurement.", "Forty cases on layers were searched again, from another seed and with twice the effort. In r²SCAN+rVV10, 76 bound states moved by 0.06 eV on average (5% of the binding), and three were lower by 0.2 to 0.9 eV. 126 reactions' tops moved by 0.15 eV (13% of their mean distance from the gas's level): 12 were lower by 0.2 to 1.3 eV, and 14 higher by 0.2 to 1.0. So the fastest rate at 250 °C moved over a hundredfold on 17 of 75 faces. Both searches share their potentials and their rules for sites, and can miss the same path.", "Outside the rates, energies are electronic ones, extrapolated to no smearing, with no zero-point, thermal or entropy terms and no spin–orbit coupling. They hold for this slab and coverage, and the slab's size wasn't varied for this case.", "These are calculated steps on ideal slabs, and no forecast of whether or where a film grows, even where the methods agree. A rule that we built on such steps called 22 of 50 published cases of selective deposition rightly (44%), where always saying “no selectivity” gets 25."], "on_the_full_layer": {"the_layer_alone": {"room_above_the_roomiest_site_Å": 3.2, "work_function_eV": 3.72, "dipole_e_Å": 1.22}, "binding": {"doubts": ["Some of these results are doubtful; see the notes after them."], "value": {"quantity": "adsorption energy of the whole precursor, which is negative where it binds", "eV": {"r²SCAN+rVV10": -1.06, "optB88-vdW": -1.26, "rev-vdW-DF2": -0.88}, "agreement": "The slab's 3 methods with dispersion agree on the sign, and span 0.38 eV, or 36% of r²SCAN+rVV10's value."}, "held_by": "no bond or hydrogen bond, going by distances", "shortest_distances_Å": {"its H to the face's Ru": 2.47}, "height_of_its_Ru_above_the_undisturbed_layer's_highest_heavy_atom_Å": 3.7, "bader_charge_of_the_bound_molecule_e": -0.1, "notes_on_the_results": {"doubts": ["The whole precursor also has a lower state between the inhibitors. In r²SCAN+rVV10 it lies at -1.39 eV from the gas, and a held structure on that way in at -0.48. The rates don't wait in it, and so may be too high where it's cool."]}}, "reactions": [{"sort": "scission of its Ru–acac bond", "equation": "Ru(acac)₃ → Ru(acac)₂* + acac*", "outcome": "DFT converged a saddle. On the way in between the inhibitors, the potential found no hump that lay above both its own top of the reaction and a level 1.1 eV under the gas.", "doubts": ["Some of these results are doubtful; see the notes after them."], "values": [{"quantity": "energy of the saddle, from the layer and the gas apart", "eV": {"r²SCAN+rVV10": 0.23, "optB88-vdW": 0.28, "rev-vdW-DF2": 0.71}, "agreement": "The slab's 3 methods with dispersion agree on the sign, and span 0.48 eV, or 209% of r²SCAN+rVV10's value."}, {"quantity": "barrier, from the bound precursor to the saddle", "eV": {"r²SCAN+rVV10": 1.29, "optB88-vdW": 1.55, "rev-vdW-DF2": 1.6}, "agreement": "The slab's 3 methods with dispersion span 0.31 eV, or 24% of r²SCAN+rVV10's value."}, {"quantity": "that top less the same reaction's on the clean face, each from its own reactants apart, in its own cell and at its own best site, which needn't be the same one", "eV": {"r²SCAN+rVV10": 4.23, "optB88-vdW": 3.19, "rev-vdW-DF2": 3.84}, "agreement": "The slab's 3 methods with dispersion agree on the sign, and span 1.04 eV, or 25% of r²SCAN+rVV10's value."}, {"quantity": "reaction energy with all the products on the surface, from the layer and the gas apart", "eV": {"r²SCAN+rVV10": -0.34, "optB88-vdW": -0.26, "rev-vdW-DF2": 0.14}, "agreement": "The slab's 3 methods with dispersion disagree on the sign, and span 0.48 eV, or 141% of r²SCAN+rVV10's value."}], "notes": ["In optB88-vdW the atoms' moments differ much from r²SCAN+rVV10's in the reaction's top and the products on the surface.", "In rev-vdW-DF2 the atoms' moments differ much from r²SCAN+rVV10's in the reaction's top and the products on the surface."], "states": [{"state": "the reaction's top", "energy_eV": 0.23, "lengths_Å": {"Ru140–O143": 2.43, "Ru140–O147": 3.36, "Ru140–Ru97": 2.77, "O143–Ru97": 2.11}, "height_of_its_Ru_above_the_undisturbed_layer's_highest_heavy_atom_Å": 0.0, "bonded_neighbours_Å": {"Ru97": "O143 2.11, 10 Ru at 2.64 to 2.77", "Ru140": "O171 2.12, O175 2.13, O161 2.23, Ru96 2.55, Ru76 2.57, Ru97 2.77", "O143": "C142 1.30, Ru97 2.11", "O147": "C145 1.26, Ru77 2.12"}, "bader_charges_e": {"Ru97": 0.17, "Ru140": 0.92, "O143": -1.19, "O147": -1.21}, "moments_muB": {"cell": 2.94, "Ru97": 0.1, "Ru140": 1.77, "O143": 0.03, "O147": 0.01}, "work_function_eV": 3.7, "dipole_e_Å": 1.23}, {"state": "the products on the surface", "energy_eV": -0.34, "lengths_Å": {"Ru140–O143": 3.61, "Ru140–O147": 3.53, "Ru140–Ru97": 2.76, "O143–Ru97": 2.27}, "height_of_its_Ru_above_the_undisturbed_layer's_highest_heavy_atom_Å": -0.1, "bonded_neighbours_Å": {"Ru97": "O143 2.27, 10 Ru at 2.63 to 2.76", "Ru140": "O175 2.14, O171 2.18, O161 2.19, Ru96 2.38, Ru76 2.54, Ru97 2.76", "O143": "C142 1.32, Ru98 2.21, Ru97 2.27", "O147": "C145 1.26, Ru77 2.10"}, "bader_charges_e": {"Ru97": 0.12, "Ru140": 0.77, "O143": -1.19, "O147": -1.21}, "moments_muB": {"cell": 2.1, "Ru97": 0.02, "Ru140": 1.58, "O143": 0.0, "O147": 0.0}, "work_function_eV": 3.52, "dipole_e_Å": 1.38}], "notes_on_the_results": {"doubts": ["Its saddle wasn't followed down to the reactants and the products."]}}, {"sort": "scission of one of its C–H bonds", "equation": "Ru(acac)₃ → C₁₅H₂₀O₆Ru* + H*, by C–H scission"}, {"sort": "an attack at the inhibitor's own N–H", "equation": "[C₆H₅N]H* + Ru(acac)₃ → [C₆H₅N]Ru(acac)₂* + Hacac"}], "rates": {"celsius": [150, 250, 350], "gas_pressure_Pa": 10, "log10_collisions_with_a_site_per_second": [4.1, 4.1, 4.0], "the_whole_molecule": {"vibrations": "estimated", "entropy_of_adsorption_J_per_mol_K_at_250_C_and_1_bar": -225, "desorption": {"log10_prefactor_per_second_at_250_C": 19.6, "arrhenius_activation_energy_eV_at_250_C": {"r²SCAN+rVV10": 0.95, "rev-vdW-DF2": 0.77, "optB88-vdW": 1.15}, "log10_rate_constant_per_second": {"r²SCAN+rVV10": [8.3, 10.5, 11.9], "rev-vdW-DF2": [10.4, 12.2, "at once"], "optB88-vdW": [5.8, 8.5, 10.3], "spread": [4.6, 3.7, null]}}, "log10_share_of_sites_taken_if_it_did_not_react": {"r²SCAN+rVV10": [-4.2, -6.4, -7.9], "rev-vdW-DF2": [-6.3, -8.1, -9.3], "optB88-vdW": [-1.7, -4.4, -6.2], "spread": [4.6, 3.7, 3.1]}}, "reactions": [{"equation": "Ru(acac)₃ → Ru(acac)₂* + acac*", "note": "By r²SCAN+rVV10 at 150 °C its product mostly falls back, so its rate rests on the assumed further step, and would be higher if that is quicker.", "vibrations": "estimated", "over_its_transition_state_from_the_bound_molecule": {"log10_prefactor_per_second_at_250_C": 8.0, "log10_rate_constant_per_second": {"r²SCAN+rVV10": [-6.1, -3.4, -1.6], "rev-vdW-DF2": [-9.7, -6.3, -4.0], "optB88-vdW": [-9.1, -5.8, -3.6], "spread": [3.6, 2.9, 2.4]}}, "log10_rate_per_site_per_second_if_it_were_the_only_reaction": {"r²SCAN+rVV10": [-16.6, -17.3, -17.9], "rev-vdW-DF2": [-22.3, -22.0, -21.8], "optB88-vdW": [-17.5, -18.1, -18.5], "spread": [5.7, 4.7, 3.9]}}, {"equation": "Ru(acac)₃ → C₁₅H₂₀O₆Ru* + H*, by C–H scission"}, {"equation": "[C₆H₅N]H* + Ru(acac)₃ → [C₆H₅N]Ru(acac)₂* + Hacac, where the inhibitor's group is in square brackets", "vibrations": "estimated", "over_its_transition_state_from_the_bound_molecule": {"log10_prefactor_per_second_at_250_C": 10.6, "log10_rate_constant_per_second": {"r²SCAN+rVV10": [4.4, 5.6, 6.4], "rev-vdW-DF2": [3.1, 4.5, 5.5], "optB88-vdW": [3.2, 4.5, 5.5], "spread": [1.3, 1.1, 0.9]}}, "log10_rate_per_site_per_second_if_it_were_the_only_reaction": {"r²SCAN+rVV10": [0.2, -0.8, -1.5], "rev-vdW-DF2": [-3.1, -3.6, -3.8], "optB88-vdW": [1.4, 0.1, -0.7], "spread": [4.5, 3.7, 3.1]}}]}}, "on_the_layer_with_one_molecule_missing": {"the_layer_alone": {"room_above_the_roomiest_site_Å": 4.9, "work_function_eV": 4.07, "dipole_e_Å": 0.94}, "binding": {"value": {"quantity": "adsorption energy of the whole precursor, which is negative where it binds", "eV": {"r²SCAN+rVV10": -3.16, "optB88-vdW": -2.72, "rev-vdW-DF2": -2.55}, "agreement": "The slab's 3 methods with dispersion agree on the sign, and span 0.61 eV, or 19% of r²SCAN+rVV10's value."}, "held_by": "bonding of its Ru to the face's Ru, bonding of its C to the face's Ru, bonding of its O to the face's Ru and hydrogen bonding of its O to an inhibitor's H", "shortest_distances_Å": {"its O to the face's Ru": 2.09, "its C to the face's Ru": 2.15, "its Ru to the face's Ru": 2.58}, "height_of_its_Ru_above_the_undisturbed_layer's_highest_heavy_atom_Å": 0.1, "bader_charge_of_the_bound_molecule_e": -1.53}, "reactions": [{"sort": "scission of its Ru–acac bond", "equation": "Ru(acac)₃ → Ru(acac)₂* + acac*", "outcome": "DFT converged a saddle, which in the learned potential leads from the whole precursor to the products. On the way in between the inhibitors, the potential found no hump that lay above both its own top of the reaction and a level 1.1 eV under the gas.", "values": [{"quantity": "energy of the saddle, from the layer and the gas apart", "eV": {"r²SCAN+rVV10": -2.18, "optB88-vdW": -1.91, "rev-vdW-DF2": -1.65}, "agreement": "The slab's 3 methods with dispersion agree on the sign, and span 0.53 eV, or 24% of r²SCAN+rVV10's value."}, {"quantity": "barrier, from the bound precursor to the saddle", "eV": {"r²SCAN+rVV10": 0.98, "optB88-vdW": 0.81, "rev-vdW-DF2": 0.9}, "agreement": "The slab's 3 methods with dispersion span 0.17 eV, or 17% of r²SCAN+rVV10's value."}, {"quantity": "that top less the same reaction's on the clean face, each from its own reactants apart, in its own cell and at its own best site, which needn't be the same one", "eV": {"r²SCAN+rVV10": 1.81, "optB88-vdW": 1.0, "rev-vdW-DF2": 1.47}, "agreement": "The slab's 3 methods with dispersion agree on the sign, and span 0.81 eV, or 45% of r²SCAN+rVV10's value."}, {"quantity": "reaction energy with all the products on the surface, from the layer and the gas apart", "eV": {"r²SCAN+rVV10": -2.45, "optB88-vdW": -2.19, "rev-vdW-DF2": -1.94}, "agreement": "The slab's 3 methods with dispersion agree on the sign, and span 0.51 eV, or 21% of r²SCAN+rVV10's value."}], "notes": ["In optB88-vdW the atoms' moments differ much from r²SCAN+rVV10's in the products on the surface.", "In rev-vdW-DF2 the atoms' moments differ much from r²SCAN+rVV10's in the products on the surface."], "states": [{"state": "the reaction's top", "energy_eV": -2.18, "lengths_Å": {"Ru127–O130": 2.12, "Ru127–O134": 2.91, "Ru127–Ru81": 2.55, "O130–Ru77": 2.19}, "height_of_its_Ru_above_the_undisturbed_layer's_highest_heavy_atom_Å": 0.1, "bonded_neighbours_Å": {"Ru77": "O130 2.19, 9 Ru at 2.58 to 2.79", "Ru81": "10 Ru at 2.52 to 2.85", "Ru127": "O162 1.99, O158 2.04, O148 2.08, O130 2.12, Ru81 2.55, Ru86 2.98, Ru82 3.02", "O130": "C129 1.36, Ru127 2.12, Ru77 2.19", "O134": "C132 1.27, Ru85 2.14"}, "bader_charges_e": {"Ru77": 0.17, "Ru81": 0.03, "Ru127": 1.1, "O130": -1.1, "O134": -1.2}, "work_function_eV": 3.06, "dipole_e_Å": 1.8}, {"state": "the products on the surface", "energy_eV": -2.45, "lengths_Å": {"Ru127–O130": 2.87, "Ru127–O134": 3.62, "Ru127–Ru81": 2.59, "O130–Ru77": 2.2}, "height_of_its_Ru_above_the_undisturbed_layer's_highest_heavy_atom_Å": 0.0, "bonded_neighbours_Å": {"Ru77": "O130 2.20, 9 Ru at 2.55 to 2.77", "Ru81": "O130 2.18, 10 Ru at 2.59 to 2.79", "Ru127": "O144 2.03, O162 2.06, O148 2.09, O158 2.23, Ru86 2.37, Ru81 2.59, Ru90 3.05", "O130": "C129 1.36, Ru81 2.18, Ru77 2.20", "O134": "C132 1.25, Ru85 2.10"}, "bader_charges_e": {"Ru77": 0.15, "Ru81": 0.12, "Ru127": 0.97, "O130": -1.08, "O134": -1.18}, "moments_muB": {"cell": 1.19, "Ru77": 0.01, "Ru81": 0.15, "Ru127": 0.57, "O130": 0.0, "O134": 0.0}, "work_function_eV": 3.12, "dipole_e_Å": 1.75}], "positions_Å": {"the reaction's top": "Ru76 12.17 0.68 12.48; Ru77 9.48 0.84 12.33; Ru81 10.76 3.15 12.24; Ru82 8.13 3.14 12.32; Ru85 13.48 3.12 12.33; Ru86 9.46 5.40 12.32; Ru90 12.16 5.49 12.32; Ru127 10.01 3.61 14.64; C128 10.54 -0.62 15.20; C129 11.04 0.61 14.44; O130 10.02 1.50 14.35; C131 12.45 0.88 14.69; C132 13.16 2.10 14.92; C133 14.25 2.14 15.96; O134 12.88 3.21 14.38; H135 11.27 -1.42 15.19; H136 9.60 -0.99 14.78; H137 10.37 -0.32 16.24; H138 12.94 0.03 15.15; H139 13.90 2.83 16.73; H140 15.15 2.57 15.52; H141 14.47 1.18 16.41; C142 13.90 6.09 15.50; C143 12.42 5.90 15.45; O144 11.87 5.58 14.36; C145 11.62 6.14 16.57; C146 10.23 5.97 16.54; C147 9.38 6.51 17.66; O148 9.56 5.39 15.61; H149 14.19 6.97 14.90; H150 14.28 6.21 16.52; H151 14.37 5.22 15.02; H152 12.07 6.53 17.47; H153 8.65 7.21 17.23; H154 9.97 7.03 18.41; H155 8.82 5.69 18.12; C156 11.30 2.27 18.52; C157 10.38 2.65 17.40; O158 10.96 3.11 16.37; C159 9.00 2.50 17.55; C160 8.02 2.78 16.59; C161 6.57 2.70 16.97; O162 8.22 3.13 15.37; H163 11.96 1.47 18.18; H164 10.76 1.94 19.41; H165 11.93 3.12 18.78; H166 8.64 2.15 18.51; H167 6.44 2.24 17.95; H168 6.16 3.71 17.00; H169 6.04 2.13 16.21"}}], "not_searched": ["No further reaction was searched, since in the learned potential the precursor reacts freely with the face itself."], "rates": {"celsius": [150, 250, 350], "gas_pressure_Pa": 10, "log10_collisions_with_a_site_per_second": [4.1, 4.1, 4.0], "the_whole_molecule": {"vibrations": "estimated", "entropy_of_adsorption_J_per_mol_K_at_250_C_and_1_bar": -309, "desorption": {"log10_prefactor_per_second_at_250_C": 24.0, "arrhenius_activation_energy_eV_at_250_C": {"r²SCAN+rVV10": 3.14, "rev-vdW-DF2": 2.53, "optB88-vdW": 2.7}, "log10_rate_constant_per_second": {"r²SCAN+rVV10": [-13.4, -6.2, -1.4], "rev-vdW-DF2": [-6.1, -0.3, 3.5], "optB88-vdW": [-8.2, -2.0, 2.1], "spread": [7.3, 5.9, 4.9]}}, "log10_share_of_sites_taken_if_it_did_not_react": {"r²SCAN+rVV10": [0.0, 0.0, 0.0], "rev-vdW-DF2": [0.0, 0.0, -0.1], "optB88-vdW": [0.0, 0.0, 0.0], "spread": [0.0, 0.0, 0.1]}}, "reactions": [{"equation": "Ru(acac)₃ → Ru(acac)₂* + acac*", "note": "By r²SCAN+rVV10 at 150 °C its product mostly falls back, so its rate rests on the assumed further step, and would be higher if that is quicker, as when its parts move apart on the metal or one of them desorbs.", "vibrations": "estimated", "over_its_transition_state_from_the_bound_molecule": {"log10_prefactor_per_second_at_250_C": 13.7, "arrhenius_activation_energy_eV_at_250_C": {"r²SCAN+rVV10": 0.95, "rev-vdW-DF2": 0.87, "optB88-vdW": 0.78}, "log10_rate_constant_per_second": {"r²SCAN+rVV10": [2.4, 4.6, 6.1], "rev-vdW-DF2": [3.4, 5.3, 6.7], "optB88-vdW": [4.4, 6.2, 7.4], "spread": [2.0, 1.6, 1.3]}}, "log10_reverse_rate_constant_per_second": {"r²SCAN+rVV10": [10.5, 11.0, 11.4], "rev-vdW-DF2": [10.1, 10.8, 11.2], "optB88-vdW": [10.3, 10.9, 11.3], "spread": [0.4, 0.2, 0.2]}, "log10_rate_of_first_reaching_its_product_per_site_per_second": {"r²SCAN+rVV10": [2.4, 3.9, 4.0], "rev-vdW-DF2": [3.3, 4.0, 4.0], "optB88-vdW": [3.9, 4.1, 4.0], "spread": [1.5, 0.2, 0.0]}, "log10_rate_per_site_per_second": {"r²SCAN+rVV10": [-8.1, -6.4, -5.3], "rev-vdW-DF2": [-6.8, -5.4, -4.6], "optB88-vdW": [-5.9, -4.7, -3.9], "spread": [2.2, 1.7, 1.4]}}]}}, "run_times": ["annealing of the layer with the learned potential PET-MAD and D3(BJ), 2 runs (126 to 139 atoms): 431 to 497 s each on 16 vCPUs (AMD EPYC).", "search for the precursor's poses on the layer with the learned potential PET-MAD and D3(BJ), 2 runs (169 to 182 atoms): 1,193 to 1,265 s each on 16 vCPUs (AMD EPYC).", "search for the precursor's reaction in the layer with the learned potential PET-MAD and D3(BJ), 4 runs (169 to 182 atoms): 3,686 to 5,058 s each on 16 vCPUs (AMD EPYC).", "r²SCAN+rVV10 relaxation of a molecule in the DFT code, with the learned potential PET-MAD choosing the steps (43 atoms): 376 s on 16 vCPUs (AMD EPYC).", "r²SCAN+rVV10 single point of a molecule in the DFT code, with a search for lower electronic states (43 atoms): 114 s on 16 vCPUs (AMD EPYC).", "r²SCAN+rVV10 relaxation, with the learned potential PET-MAD choosing the steps, 11 runs (167 to 182 atoms): 778 to 3,958 s each on 32 vCPUs (AMD EPYC, Intel Xeon).", "anneals by molecular dynamics, and relaxations with a learned potential, and not DFT, 9 runs (169 to 182 atoms): 54 to 171 s each on one shared H100.", "r²SCAN+rVV10 single point, with a search for lower electronic states, 14 runs (167 to 182 atoms): 619 to 4,968 s each on 32 vCPUs (AMD EPYC, Intel Xeon).", "r²SCAN+rVV10 relaxation, with the learned potential PET-MAD choosing the steps, 3 runs (126 to 139 atoms): 87 to 303 s each on 16 vCPUs (AMD EPYC).", "r²SCAN+rVV10 single point, with a search for lower electronic states, 2 runs (126 to 139 atoms): 1,545 to 2,355 s each on 16 vCPUs (AMD EPYC).", "r²SCAN+rVV10 held relaxation, with the learned potential PET-MAD choosing the steps, 2 runs (182 atoms): 1,499 to 2,647 s each on 32 vCPUs (Intel Xeon).", "r²SCAN+rVV10 search for a saddle in the DFT code, with the learned potential PET-MAD choosing the steps, 6 runs (169 to 182 atoms): 1,266 to 6,482 s each on 32 vCPUs (AMD EPYC, Intel Xeon).", "r²SCAN+rVV10 relaxation of a molecule in the DFT code, with the learned potential PET-MAD choosing the steps (15 atoms): 41 s on 8 vCPUs (AMD EPYC).", "r²SCAN+rVV10 single point of a molecule in the DFT code, with a search for lower electronic states (15 atoms): 29 s on 8 vCPUs (AMD EPYC).", "rev-vdW-DF2 single point, with a search for lower electronic states, 6 runs (126 to 182 atoms): 858 to 4,198 s each on 16 vCPUs (AMD EPYC, Intel Xeon).", "optB88-vdW single point, with a search for lower electronic states, 6 runs (126 to 182 atoms): 970 to 1,782 s each on 16 vCPUs (AMD EPYC, Intel Xeon).", "rev-vdW-DF2 single point of a molecule in the DFT code, with a search for lower electronic states (43 atoms): 78 s on 16 vCPUs (AMD EPYC).", "optB88-vdW single point of a molecule in the DFT code, with a search for lower electronic states (43 atoms): 86 s on 16 vCPUs (AMD EPYC).", "rev-vdW-DF2 single point, with a search for lower electronic states, 10 runs (169 to 182 atoms): 321 to 1,642 s each on 32 vCPUs (AMD EPYC, Intel Xeon).", "optB88-vdW single point, with a search for lower electronic states, 10 runs (169 to 182 atoms): 425 to 1,948 s each on 32 vCPUs (AMD EPYC, Intel Xeon).", "rev-vdW-DF2 single point of a molecule in the DFT code, with a search for lower electronic states (15 atoms): 19 s on 8 vCPUs (AMD EPYC).", "optB88-vdW single point of a molecule in the DFT code, with a search for lower electronic states (15 atoms): 19 s on 8 vCPUs (AMD EPYC)."]}